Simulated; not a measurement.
{"formula": "ZnV2O6", "space_group": "Pbcn", "property": "orbital make-up of the electronic states", "method": {"name": "r²SCAN, with Löwdin's projections of the states", "program": "our DFT code", "known_error": "In our tests on 61 crystals, our DFT code and VASP agreed within 0.05 eV on a centre and 1 point on a share nine times in ten, but another choice of orbitals often changes a share by 10 to 60% of itself, and typically moves a centre by 0.1 eV, or by 0.3 for an early metal's d and 0.7 for a metal's p."}, "notes": ["Our DFT code projects the states on free atoms' orbitals, made orthogonal by Löwdin's method, and our own script averages over energy, so counts and shares are approximate.", "A shell's centre is the mean energy of the middle 80% of its filled states, over all its element's atoms, and its marks are the means around their 10% and 90% points. Its count includes its share of the bonds, so a formally empty shell has one too.", "What a shell has below the lowest energy that is counted, as in the 2s bands of N, O and F, is left out, so its count can be short.", "In our tests against measurement (in arXiv:1505.05245 and arXiv:2007.11150), r²SCAN put the d states of Zn and Cd 1.6 to 3.2 eV too high.", "Energies are from the valence-band top, and states are counted down to −12 eV, or −17 for Zn 3d. A shell may have gaps between its marks, so its centre is a mean and needn't be a level. Weight in a distant band can pull a mark far out, and the centre too.", "The shares of the highest filled and the lowest empty state are means over any states that are degenerate with them. Those within 0.3 eV can differ, since a flatter band nearby can outweigh that state.", "The rest of the states lies in shells that aren't named, such as most elements' outer s, or in no orbital, as between the atoms. Most metals' empty p shells aren't projected on, so their neighbours' counts and shares take in part of that weight.", "The remaining notes are on the crystal's structure and ground state.", "In our tests on thirteen oxides of pentavalent V, the gap in r²SCAN was from 13% narrower than the measured one to 30% wider, and more often wider."], "caution": "The crystal's structure or ground state is in some doubt; see the notes after the results.", "structure": {"cell": {"a": 13.515, "b": 5.589, "c": 4.778}, "sites": [["Zn", "4c", 0, 0.188, 0.25], ["V", "8d", 0.1627, 0.3158, 0.7464], ["O", "8d", 0.0837, 0.1247, 0.5988], ["O", "8d", 0.0984, 0.3997, 0.0516], ["O", "8d", 0.2467, 0.3644, 0.4046]], "relaxed_in": "r²SCAN", "starting_structure": "a calculated one from the Materials Cloud three-dimensional crystals database, as copied in the data set Massive Atomic Diversity"}, "values": {"filled_shells": {"Zn 3d": {"electrons_per_atom": 9.9, "centre_eV": -4.3, "lower_mark_eV": -5.3, "upper_mark_eV": -2.1}, "V 3d": {"electrons_per_atom": 2.9, "centre_eV": -3.36, "lower_mark_eV": -5.3, "upper_mark_eV": -1.2}, "O 2p": {"electrons_per_atom": 4.8, "centre_eV": -2.59, "lower_mark_eV": -5.2, "upper_mark_eV": -0.5}}, "shares_within_0.3_eV_of_the_valence_band_top_percent": {"O 2p": 90, "Zn 3d": 5, "V 3d": 3, "the rest": 1}, "shares_within_0.3_eV_of_the_conduction_band_bottom_percent": {"V 3d": 77, "O 2p": 18, "the rest": 4}, "shares_of_the_highest_filled_state_percent": {"O 2p": 96, "V 3d": 2, "Zn 3d": 1, "the rest": 1}, "shares_of_the_lowest_empty_state_percent": {"V 3d": 81, "O 2p": 14, "the rest": 4}}, "ground_state": {"method": "r²SCAN", "program": "our DFT code", "energy_above_hull_meV_per_atom": 10, "magnetic_order": "none"}, "notes_on_the_results": {"notes": ["The remaining notes are on the crystal's structure and ground state.", "Another structure of this formula, one from the Materials Project in space group C2/m, lies 6 meV per atom below the crystal."]}, "run_times": {"this_property": ["Our DFT code, r²SCAN single point with density of states (36 atoms, 90 k-points, 480-point k-mesh for the density of states): 57 s on 16 vCPUs (AMD EPYC)."]}}